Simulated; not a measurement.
{"formula": "AgGaS2", "space_group": "I-42d", "property": "the electronic and static permittivities, Born charges and optical vibrations at Γ", "method": {"name": "the dielectric response, starting from the crystal as relaxed in HSE06+D3", "program": "our DFT code", "run_in": "HSE06+D3", "as_run": ["Our DFT code calculated the response to a field and the vibrations at Γ by perturbation theory in HSE06+D3, for the relaxed crystal. The force constants come from a coarser k-mesh than usual, and are corrected by the change that r²SCAN shows between the two."], "by_quantity": ["birefringence: HSE06+D3, of the electrons alone, at long wavelengths; in size", "refractive index: HSE06+D3, of the electrons alone, at long wavelengths"], "in_general": "Perturbation theory gives the electronic permittivity and, except in most magnets, the Born charges. Where it can't take the ground state's functional, another stands in. Harmonic vibrations give the ions' part. Against measurements, r²SCAN's electronic permittivity was typically 5% off (HSE06's 2%), at worst 31% high or 66% low, and the top frequency 3%. Across 120 crystals, r²SCAN's static permittivity was typically 4% off below 20, and 21% above. Our DFT code gives the electrons' response and force constants. A repeat uses VASP. Our own scripts take slopes where runs give only forces or Berry phases, impose symmetry and sum rules, find the modes, and apply Gonze and Lee's formulas."}, "notes": ["Our DFT code calculated the response to a field and the vibrations at Γ by perturbation theory in HSE06+D3, for the relaxed crystal. The force constants come from a coarser k-mesh than usual, and are corrected by the change that r²SCAN shows between the two."], "values": {"electronic_permittivity": 5.77, "static_permittivity": 8.2, "refractive_index": 2.402, "birefringence": 0.062, "lowest_optical_vibration_at_Γ_in_cm⁻¹": 34, "highest_vibration_at_Γ_without_the_longitudinal_shift_in_cm⁻¹": 383, "highest_vibration_at_Γ_with_the_longitudinal_shift_in_cm⁻¹": 413}, "structure": {"cell": {"a": 5.701, "c": 10.267}, "sites": [["Ag", "4a", 0, 0, 0], ["Ga", "4b", 0, 0, 0.5], ["S", "8d", 0.2882, 0.25, 0.125]], "relaxed_in": "HSE06+D3", "starting_structure": "a measured one from the Crystallography Open Database"}, "notes_on_the_results": {"notes": ["Electronic permittivity ε∞, with the ions held: 5.87 in the plane of a and b and 5.57 along c, with a mean of 5.77. Well below the gap and above the vibrations, the mean gives a refractive index of 2.402, and the birefringence is 0.062, with the lower index for a field along c.", "Born charges in e, as means over directions: Ag +1.03, Ga +2.77, S −1.90 (principal values −2.69, −1.71 and −1.29).", "Static permittivity, with the ions free and the cell held: 8.16 in the plane of a and b and 8.27 along c, with a mean of 8.20. Of the 2.43 that the ions add to the mean, 0.84 comes from the vibration at 334 cm⁻¹ (kinetic energy 60% S and 39% Ga), 0.59 from that at 218 cm⁻¹ (81% S and 11% Ga) and 0.31 from that at 233 cm⁻¹ (83% S and 15% Ag). The lowest vibration that adds 0.1 or more is at 165 cm⁻¹ (60% Ga, 21% Ag and 19% S), and adds 0.13. The polar vibrations' mean frequency, weighted by what each adds and taken over inverse squares, is 265 cm⁻¹. That leaves out those under 165 cm⁻¹, which together add only 0.05.", "Optical vibrations at Γ, without the longitudinal shift, in cm⁻¹: 34* (×2), 62, 68*, 102* (×2), 165* (×2), 196, 218*, 233* (×2), 255, 307, 334* (×2), 347, 379, 379*, 383* (×2). Those marked * are infrared-active. The lowest one's kinetic energy is 80% Ag and 15% S, and the highest one's 81% S and 19% Ga. With the field that a long polar wave brings, the highest frequency in any direction is 413 cm⁻¹, and that vibration's kinetic energy is 76% S and 24% Ga."]}, "run_times": {"this_calculation": ["Our DFT code, HSE06+D3 DFPT Γ-point phonons with their ground state (8 atoms, 32 k-points): 11 min on 16 vCPUs (Intel Xeon).", "Our DFT code, r²SCAN DFPT Γ-point phonons with their ground state (8 atoms, 32 k-points): 98 s on 4 vCPUs (Intel Xeon).", "Our DFT code, r²SCAN DFPT Γ-point phonons with their ground state (8 atoms, 5×5×5 k-mesh): 3.8 min on 16 vCPUs (Intel Xeon).", "Our DFT code, HSE06 single point (8 atoms, 3×3×3 k-mesh): 31 s on 16 vCPUs (Intel Xeon).", "Our DFT code, HSE06 DFPT permittivity and Born charges with their ground state (8 atoms, 3×3×3 k-mesh, 4×4×4 k-mesh for the field's response in a reduced basis, 3×3×3 k-mesh for the exact exchange in that response): 33 min on 16 vCPUs (Intel Xeon).", "Together these used 13 vCPU-hours."]}}